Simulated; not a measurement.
{"formula": "YIn", "space_group": "Cmcm", "property": "orbital make-up of the electronic states", "method": {"name": "r²SCAN, with Löwdin's projections of the states", "program": "our DFT code", "known_error": "In our tests on 61 crystals, our DFT code and VASP agreed within 0.05 eV on a centre and 1 point on a share nine times in ten, but another choice of orbitals often changes a share by 10 to 60% of itself, and typically moves a centre by 0.1 eV, or by 0.3 for an early metal's d and 0.7 for a metal's p."}, "notes": ["Our DFT code projects the states on free atoms' orbitals, made orthogonal by Löwdin's method, and our own script averages over energy, so counts and shares are approximate.", "A shell's centre is the mean energy of the middle 80% of its filled states, over all its element's atoms, and its marks are the means around their 10% and 90% points. Its count includes its share of the bonds, so a formally empty shell has one too.", "Energies are from the Fermi level, and states are counted down to −17 eV. A shell may have gaps between its marks, so its centre is a mean and needn't be a level. Weight in a distant band can pull a mark far out, and the centre too.", "Densities of states are of both spins, and are converged to about 5%, except beside narrow peaks and in dips. Those at the Fermi level are averaged over about 0.1 eV, so beside a steep edge they take in its tail.", "The rest of the states lies in shells that aren't named, such as most elements' outer s, or in no orbital, as between the atoms. Most metals' empty p shells aren't projected on, so their neighbours' counts and shares take in part of that weight.", "The d shell of Y is wide enough to take in part of the neighbours' states, so its weight in the filled states and at the Fermi level can be too high.", "These states are calculated without spin–orbit coupling, which would split In 5p."], "caution": "The crystal's structure or ground state is in some doubt; see the notes after the results.", "values": {"filled_shells": {"Y 4d": {"electrons_per_atom": 1.9, "centre_eV": -1.49, "lower_mark_eV": -5.1, "upper_mark_eV": -0.2}, "In 5s": {"electrons_per_atom": 1.1, "centre_eV": -5.64, "lower_mark_eV": -7.5, "upper_mark_eV": -2.9}, "In 5p": {"electrons_per_atom": 2.5, "centre_eV": -1.8, "lower_mark_eV": -5.2, "upper_mark_eV": -0.5}}, "states_at_the_fermi_level_per_eV_per_atom": 0.62, "mean_states_per_eV_per_atom_in_ranges_from_the_fermi_level": {"−1.5 to 0 eV": 0.86, "−0.3 to 0 eV": 0.6, "0 to 0.3 eV": 0.75, "0 to 1.5 eV": 0.61}, "shares_at_the_fermi_level_percent": {"Y 4d": 73, "In 5p": 23, "In 5s": 1, "the rest": 4}, "states_at_the_fermi_level_per_eV_per_atom_of_its_element": {"Y 4d": 0.9, "In 5s": 0.01, "In 5p": 0.28}}, "structure": {"cell": {"a": 4.546, "b": 11.43, "c": 4.36}, "sites": [["Y", "4c", 0, 0.137, 0.25], ["In", "4c", 0, 0.4163, 0.25]], "relaxed_in": "r²SCAN", "starting_structure": "a calculated one from the Alexandria database"}, "ground_state": {"method": "r²SCAN", "program": "our DFT code", "energy_above_hull_meV_per_atom": 0, "magnetic_order": "ferromagnetic", "kind_of_order_is_decided_in_this_method": false}, "notes_on_the_results": {"notes": ["Within 1.5 eV of the Fermi level the density of states, per eV and atom and averaged over about 0.1 eV, is highest (1.32) at −0.75 eV. It stays above half of that from −1.28 to −0.43 eV. Within 1.5 eV of the Fermi level it is lowest (0.45) at +1.30 eV.", "The remaining notes are on the crystal's structure and ground state.", "The magnetic order is undecided, since the lowest states are too close to rank with confidence. DFT often gives a metal weak moments that the real one lacks, so this one's may not be real."]}, "run_times": {"this_property": ["Our DFT code, r²SCAN single point with density of states (4 atoms, 648 k-points, 3,840-point k-mesh for the density of states, spin-polarised): 50 s on 16 vCPUs (AMD EPYC)."]}}